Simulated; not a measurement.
{"formula": "SrAg3Zn", "space_group": "P6_3/mmc", "property": "orbital make-up of the electronic states", "method": {"name": "r²SCAN, with Löwdin's projections of the states", "program": "our DFT code", "known_error": "In our tests on 61 crystals, our DFT code and VASP agreed within 0.05 eV on a centre and 1 point on a share nine times in ten, but another choice of orbitals often changes a share by 10 to 60% of itself, and typically moves a centre by 0.1 eV, or by 0.3 for an early metal's d and 0.7 for a metal's p."}, "notes": ["Our DFT code projects the states on free atoms' orbitals, made orthogonal by Löwdin's method, and our own script averages over energy, so counts and shares are approximate.", "A shell's centre is the mean energy of the middle 80% of its filled states, over all its element's atoms, and its marks are the means around their 10% and 90% points. Its count includes its share of the bonds, so a formally empty shell has one too.", "In our tests against measurement (in arXiv:1505.05245 and arXiv:2007.11150), r²SCAN put the d states of Zn and Cd 1.6 to 3.2 eV too high.", "Energies are from the Fermi level, and states are counted down to −12 eV, or −17 for Zn 3d. A shell may have gaps between its marks, so its centre is a mean and needn't be a level. Weight in a distant band can pull a mark far out, and the centre too.", "Densities of states are of both spins, and are converged to about 5%, except beside narrow peaks and in dips. Those at the Fermi level are averaged over about 0.1 eV, so beside a steep edge they take in its tail.", "The empty d shell of Sr is projected on for the shares, and not for the counts.", "The d shell of Sr is wide enough to take in part of the neighbours' states, so its weight at the Fermi level can be too high."], "caution": "Some of these results are doubtful; see the notes after them.", "values": {"filled_shells": {"Ag 4d": {"electrons_per_atom": 9.9, "centre_eV": -4.96, "lower_mark_eV": -5.8, "upper_mark_eV": -4.2}, "Zn 3d": {"electrons_per_atom": 10.0, "centre_eV": -7.55, "lower_mark_eV": -7.8, "upper_mark_eV": -6.9}}, "states_at_the_fermi_level_per_eV_per_atom": 0.38, "mean_states_per_eV_per_atom_in_ranges_from_the_fermi_level": {"−1.5 to 0 eV": 0.3, "−0.3 to 0 eV": 0.42, "0 to 0.3 eV": 0.28, "0 to 1.5 eV": 0.42}, "shares_at_the_fermi_level_percent": {"Sr 4d": 29, "Ag 4d": 5, "the rest": 65}, "states_at_the_fermi_level_per_eV_per_atom_of_its_element": {"Sr 4d": 0.56, "Ag 4d": 0.032, "Zn 3d": 0.008}}, "structure": {"cell": {"a": 6.647, "c": 5.757}, "sites": [["Sr", "2c", "1/3", "2/3", 0.25], ["Ag", "6h", 0.8077, 0.6154, 0.25], ["Zn", "2a", 0, 0, 0]], "relaxed_in": "r²SCAN", "starting_structure": "a calculated one from the Alexandria database"}, "ground_state": {"method": "r²SCAN", "program": "our DFT code", "energy_above_hull_meV_per_atom": 84, "magnetic_order": "none"}, "notes_on_the_results": {"notes": ["Within 1.5 eV of the Fermi level the density of states, per eV and atom and averaged over about 0.1 eV, is highest (0.54) at +1.05 eV. Within 1.5 eV of the Fermi level it is lowest (0.21) at −1.10 eV.", "The rest of the states lies in shells that aren't named, such as most elements' outer s, or in no orbital, as between the atoms. At the Fermi level it is so large that the named shells are a poor description. Most metals' empty p shells aren't projected on, so their neighbours' counts and shares take in part of that weight."]}, "run_times": {"this_property": ["Our DFT code, r²SCAN single point with density of states, 2 runs (10 atoms, 6×6×6 k-mesh, 12×12×12 k-mesh for the density of states): 11 to 13 s each on 16 vCPUs (AMD EPYC).", "Of these, the runs added for the analysis of the shells (methods run: r²SCAN) used 3.5 vCPU-minutes.", "Of these, the runs added for the analysis of the Fermi level (methods run: r²SCAN) used 2.9 vCPU-minutes.", "A calculation may also rest on runs that weren't added for it."]}}